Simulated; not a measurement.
{"film": "amorphous In–Zn oxide (In:Zn = 1:5)", "defect": "one added H", "method": "Plane-wave PAW DFT in VASP 6.6.1, with the potentials In_d, Ga_d_GW, Zn, O and H, at 450 eV, in a periodic amorphous cell of about 72 metal atoms, made self-consistent at the one k-point (¼, ¼, ¼). Each run begins with a rough one in PBEsol, which in a charged cell gives a BRMIX warning, as it starts from neutral atoms. Every run is a single point at a structure that r²SCAN relaxed in our DFT code, in a cell that a learned potential had quenched. A defect's structure is a minimum from a search about one site. It needn't be the lowest there, nor its charge the stable one. The cell has one defect for about 100 O, and a uniform background cancels any charge. Its O are matched to the perfect film's by the least movement, which also names any vacant site, and a distance from the defect is from the nearest of that site and its H. The O K edge is the absorption of X-rays by one O's 1s electron, in the dipole approximation, as the mean of three polarisations. The cell is made self-consistent, without spin, with a whole 1s electron or half of one taken from that O and from the cell, in the meta-GGA r²SCAN or LAK. With that density held, the empty levels are found at four special k-points. A line's energy is its level, plus the cost in total energy of the whole hole in the same functional, plus one constant for each method, which puts crystalline ZnO's highest peak at 537.6 eV, the median of seven published spectra, which span 1.1 eV. Lines are Gaussians, 1 eV wide at half height, and there are no vibrations or excitations of a second electron. Everything is for 528 to 548 eV. The edge is where the cross-section first reaches 0.25 Mb, the mean energy is weighted by it, and a peak is a maximum that stands out by 3% of the highest. An initial-state shift is the depth of r²SCAN's 1s level with no hole, less the mean in the perfect cell. For that, the levels of the half of the atoms that lie furthest from the defect are aligned with the perfect cell's. The O is the hydroxyl's, or at a vacancy the one within 4 Å whose level the vacancy changes most, up or down. It's compared with the O at the same site of the perfect film. A film's spectrum would be the mean over all its O. The initial-state shifts aren't corrected for the charged defect's periodic images or background. In, Ga and Zn count as bonded to O within 2.65, 2.35 and 2.5 Å, and to H within 2.45, 2.2 and 2.25, and H to O within 1.3.", "film's_making": "The film is modelled by 6 cubic, periodic and stoichiometric cells of 150 atoms, with no surface and no hydrogen of their own. A learned potential cooled each from a melt, at 30 K/ps from 1,900 to 700 K, at no pressure. Most compositions were cooled more slowly, but those like this one then tend to crystallise. 2 more of this film's cells were dropped for beginning to crystallise. r²SCAN relaxed the cells to zero pressure, though a cube keeps a shear stress of about 1 GPa, and aged them: it put a vacancy (neutral, and +2) or a proton at each O, or a hydride beside each metal atom, relaxed, undid that and relaxed again, and kept any form that was over 0.04 eV lower with no O–O or metal–metal bond. A wider search can still find lower ones. A sputtered or ALD film isn't made so, and its structure may differ.", "known_errors": "At three sites in r²SCAN with a whole hole, a 3×3×3 mesh in place of the four k-points changed the cross-section by 1% on average, and moved the edge and peaks by at most 0.1 eV, though a faint peak can come or go. No larger cell was tried, and no second code has repeated a spectrum.", "lab_check": "Six measured peaks of crystalline β-Ga₂O₃, In₂O₃ and Mg(OH)₂ were compared with our nearest ones. On the scale that we had fixed beforehand, from the highest peaks of ZnO and MgO, r²SCAN's with a whole hole were 1.0 eV off on average, or 30% of the peaks' spacing, which misses our bar of 15%. That matched different peaks of MgO, so after seeing the spectra we set the scale here on ZnO alone. On it the miss is 0.5 eV (15%) with a whole hole in either functional, which is no fresh test. Half a hole does as well on the oxides, but gives no separate first peak in the hydroxide. The heights weren't checked, and we found no measured spectrum of a film like these or of a defect.", "series": "O K edges: added H atoms in amorphous In–Zn oxide (In:Zn = 1:5)", "cell": {"name": "cell 4, site 76", "atoms_with_no_defect": "In12 Zn60 O78", "side_Å": 12.29, "film's_density_g/cm³": 5.92}, "charge": "+1", "hydrogen_is": "a hydroxyl", "atoms_within_4_Å_of_the_defect_or_described_below,_by_their_numbers_in_this_cell,_xyz_in_Å": "H 150: 0.00 0.00 0.00; O 78: -0.31 -0.11 -0.97; O 132: 0.66 0.27 1.39; Zn 66: 2.32 -0.02 0.56; Zn 44: -0.83 -0.48 2.36; Zn 58: 0.84 -1.41 -1.95; Zn 51: -0.64 1.73 -1.85; O 72: -2.20 -1.02 0.99; In 4: -2.40 -0.65 -1.14; O 148: 2.41 -1.45 -0.75; Zn 55: 0.45 2.09 2.05; O 76: 3.01 1.22 -0.88; O 135: -1.46 2.46 1.90; Zn 43: -1.49 -2.91 1.31; O 130: -1.97 0.57 -2.89; Zn 29: 1.95 2.84 -0.90; O 128: -2.19 2.74 -1.28; O 107: 1.56 -0.23 -3.41; O 83: 1.27 3.44 0.87; O 94: 0.84 2.72 -2.48; O 101: -0.43 -2.37 2.95", "O": "atom 78", "is": "a hydroxyl's O", "neighbours_(and_how_many_O_each_metal_has)": "Zn at 1.99 Å (4 O), Zn at 2.07 Å (4 O), In at 2.17 Å (5 O); H at 1.022 Å", "from_the_defect_Å": 1.02, "in_the_perfect_film": "Zn at 1.97 Å (4 O), Zn at 2.02 Å (4 O), Zn at 2.02 Å (4 O), In at 2.14 Å (5 O)", "moved_from_there_Å": 0.14, "initial-state_shift_in_r²SCAN_eV": 0.78, "of_which_the_change_from_the_perfect_film_eV": 0.78, "absorption_in_the_perfect_film": {"cross-section_in_Mb_at_every_0.5_eV_from_528_eV": {"r²SCAN, whole hole": "0.00 0.00 0.00 0.00 0.01 0.04 0.11 0.22 0.38 0.59 0.86 1.01 0.93 0.75 0.63 0.61 0.64 0.71 0.73 0.69 0.67 0.66 0.61 0.57 0.56 0.57 0.61 0.60 0.57 0.52 0.49 0.50 0.49 0.43 0.36 0.31 0.30 0.28 0.29 0.30 0.34", "r²SCAN, half a hole": "0.00 0.00 0.00 0.01 0.03 0.08 0.16 0.28 0.41 0.60 0.83 1.01 1.00 0.85 0.74 0.69 0.72 0.77 0.79 0.82 0.85 0.80 0.72 0.69 0.70 0.73 0.74 0.74 0.70 0.64 0.64 0.64 0.58 0.49 0.41 0.37 0.34 0.33 0.34 0.38 0.40", "LAK, whole hole": "0.00 0.00 0.00 0.00 0.01 0.05 0.12 0.24 0.41 0.63 0.90 0.99 0.88 0.70 0.60 0.58 0.61 0.68 0.69 0.65 0.64 0.64 0.59 0.55 0.54 0.56 0.60 0.58 0.55 0.50 0.47 0.48 0.48 0.42 0.35 0.31 0.29 0.27 0.28 0.30 0.33"}, "peaks_in_eV_(and_Mb)": {"r²SCAN, whole hole": "533.5 (1.01), 536.9 (0.73), 541.1 (0.61)", "r²SCAN, half a hole": "533.7 (1.03), 538.0 (0.85), 541.4 (0.74)", "LAK, whole hole": "533.4 (0.99), 536.8 (0.69), 541.1 (0.60)"}, "edge_eV": {"r²SCAN, whole hole": 531.6, "r²SCAN, half a hole": 531.38, "LAK, whole hole": 531.54}, "mean_energy_eV": {"r²SCAN, whole hole": 538.57, "r²SCAN, half a hole": 538.75, "LAK, whole hole": 538.51}}, "absorption_with_the_defect": {"cross-section_in_Mb_at_every_0.5_eV_from_528_eV": {"r²SCAN, whole hole": "0.00 0.00 0.00 0.00 0.00 0.00 0.00 0.01 0.05 0.12 0.23 0.36 0.52 0.71 0.85 0.81 0.66 0.59 0.59 0.60 0.60 0.73 1.14 1.55 1.41 0.94 0.72 0.74 0.70 0.59 0.55 0.53 0.46 0.46 0.51 0.48 0.41 0.36 0.34 0.32 0.30", "r²SCAN, half a hole": "0.00 0.00 0.00 0.00 0.00 0.00 0.01 0.03 0.09 0.17 0.28 0.40 0.51 0.64 0.79 0.81 0.72 0.65 0.63 0.58 0.53 0.56 0.73 0.88 1.07 1.15 1.14 1.27 1.23 0.97 0.85 0.70 0.63 0.67 0.67 0.61 0.53 0.46 0.42 0.38 0.35", "LAK, whole hole": "0.00 0.00 0.00 0.00 0.00 0.00 0.00 0.01 0.04 0.11 0.21 0.35 0.51 0.72 0.86 0.82 0.67 0.58 0.58 0.59 0.59 0.71 1.11 1.53 1.40 0.91 0.67 0.68 0.68 0.59 0.53 0.53 0.46 0.45 0.49 0.48 0.42 0.36 0.33 0.32 0.30"}, "peaks_in_eV_(and_Mb)": {"r²SCAN, whole hole": "535.1 (0.86), 539.6 (1.58), 545.1 (0.51)", "r²SCAN, half a hole": "535.3 (0.82), 541.7 (1.30), 544.7 (0.68)", "LAK, whole hole": "535.1 (0.87), 539.6 (1.56), 545.2 (0.50)"}, "edge_eV": {"r²SCAN, whole hole": 533.1, "r²SCAN, half a hole": 532.88, "LAK, whole hole": 533.15}, "mean_energy_eV": {"r²SCAN, whole hole": 539.81, "r²SCAN, half a hole": 540.3, "LAK, whole hole": 539.8}}, "change_from_the_perfect_film_eV": {"edge": {"r²SCAN, whole hole": 1.49, "r²SCAN, half a hole": 1.51, "LAK, whole hole": 1.61}, "mean energy": {"r²SCAN, whole hole": 1.24, "r²SCAN, half a hole": 1.56, "LAK, whole hole": 1.29}}, "run_times": ["r²SCAN ground state, with core levels and field gradients, in VASP, 2 runs (150 to 151 atoms): 353 to 481 s each on 16 vCPUs (AMD EPYC, Intel Xeon).", "r²SCAN single point with a core hole, and its absorption at that density, in VASP, 2 runs (150 to 151 atoms): 794 to 1,232 s each on 16 vCPUs (AMD EPYC, Intel Xeon).", "r²SCAN single point with half a core hole, and its absorption at that density, in VASP, 2 runs (150 to 151 atoms): 965 to 1,786 s each on 16 vCPUs (AMD EPYC).", "LAK single point with a core hole, and its absorption at that density, in VASP, 2 runs (150 to 151 atoms): 1,217 to 1,749 s each on 16 vCPUs (AMD EPYC, Intel Xeon).", "LAK ground state, with core levels and field gradients, in VASP, 2 runs (150 to 151 atoms): 492 to 732 s each on 16 vCPUs (AMD EPYC)."]}